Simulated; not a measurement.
{"formula": "CaMgZn10", "space_group": "Pmmm", "property": "Bader charges", "method": {"name": "r²SCAN, with Bader's analysis of the density", "program": "our DFT code", "known_error": "In our tests on over 100 crystals, our DFT code's and VASP's mean charges of an element differed by 0.01 e in the median, and by about 0.3 e at most, in perchlorates, where our DFT code's match a calculation with all the electrons."}, "notes": ["Sites are numbered by element in the order of the structure's list, and are given only where an element's atoms differ by 0.05 e or more.", "A Bader charge is not an oxidation state: in a salt it's usually smaller, and in an alloy it also counts how the atoms share the space.", "Our own script averages the atoms' charges, and gives any maximum of the density on a bond between two like atoms of a non-metal or metalloid to those atoms.", "Electrons between the atoms, as in an electride, count as an atom's unless the density has a maximum there."], "values": {"mean_charges_e": {"Ca": 1.36, "Mg": 1.56, "Zn": -0.29}, "charges_of_unlike_sites_e": {"Zn1": -0.23, "Zn2": -0.28, "Zn3": -0.35, "Zn4": -0.33, "Zn5": -0.26}, "mean_basin_volumes_Å3": {"Ca": 13.9, "Mg": 7.7, "Zn": 17.6}}, "structure": {"cell": {"a": 4.197, "b": 5.182, "c": 9.089}, "sites": [["Ca", "1a", 0, 0, 0], ["Mg", "1g", 0, 0.5, 0.5], ["Zn", "1d", 0.5, 0, 0.5], ["Zn", "1f", 0.5, 0.5, 0], ["Zn", "2q", 0, 0, 0.3437], ["Zn", "2r", 0, 0.5, 0.1817], ["Zn", "4v", 0.5, 0.247, 0.2477]], "relaxed_in": "r²SCAN", "starting_structure": "a calculated one from the Alexandria database"}, "ground_state": {"method": "r²SCAN", "program": "our DFT code", "energy_above_hull_meV_per_atom": 62, "magnetic_order": "none"}, "run_times": {"this_property": ["Our DFT code, r²SCAN single point with Bader charges (12 atoms, 448 k-points): 48 s on 4 vCPUs (AMD EPYC)."]}}